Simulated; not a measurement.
{"formula": "CaMn4Si5O15", "space_group": "P-1", "property": "dielectric response", "method": {"name": "r²SCAN+U (U = 1.7 eV on Mn) finite displacements for the vibrations and the Born charges, by forces and Berry phases, and HSE06 perturbation theory for the electronic permittivity, at 0 K, in its magnetic order and averaged over that order's domains", "program": "dft", "known_error": "In our tests of this method on magnetic insulators in which HSE06 gave a value, most of them with a U, the electronic permittivity was typically 5% from the measured one (12 crystals, whose mean errors reached 10%), and the static one typically 7% (15, many measured at room temperature, whose mean errors reached 21%)."}, "notes": ["Perturbation theory here doesn't take r²SCAN with spin, so the electronic permittivity is HSE06's, on the same structure.", "The indices and the reflectance, at normal incidence, hold well below the gap and above the vibrations, and the polarisability is by Clausius and Mossotti's relation. A single permittivity is a mean over directions, and the single index and the reflectance follow from the mean electronic permittivity. The principal indices are listed lowest first, and the birefringence is their spread.", "Tensors have x along a and y in the plane of a and b, and a Born tensor is that of the atom at its site's listed position, with a row for each direction of the field. An element's sites are numbered in the structure's order.", "The listed frequencies are harmonic, at Γ and transverse, with each degenerate set given once. Stability away from Γ wasn't calculated.", "The remaining notes are on the crystal's structure and ground state.", "In our tests on oxides of divalent Mn or Ni, the gap in r²SCAN with a U was mostly too narrow, by up to 1.8 eV.", "r²SCAN+U can choose the wrong magnetic order, or give one to a crystal that really has none."], "values": {"static_permittivity": 8.58, "electronic_permittivity": 2.95, "ionic_permittivity": 5.63, "refractive_index": 1.72, "principal_refractive_indices": [1.711, 1.715, 1.723], "birefringence": 0.012, "reflectance_below_the_gap": 0.07, "electronic_polarisability_Å3_per_formula_unit": 27.7, "static_permittivity_tensor": [[8.17, 0.39, -0.12], [0.39, 8.18, 0.03], [-0.12, 0.03, 9.38]], "electronic_permittivity_tensor": [[2.94, 0.01, 0.01], [0.01, 2.94, 0.01], [0.01, 0.01, 2.96]], "born_charges_e": [{"site": "Ca", "mean": 2.45, "tensor": [[2.37, 0.01, 0.04], [-0.01, 2.65, 0.05], [0.04, 0.11, 2.32]]}, {"site": "Mn1", "mean": 2.29, "tensor": [[2.25, -0.09, -0.17], [-0.1, 2.17, -0.03], [-0.17, -0.07, 2.44]]}, {"site": "Mn2", "mean": 2.35, "tensor": [[2.29, 0.03, 0.18], [0.04, 2.25, -0.03], [0.18, -0.02, 2.53]]}, {"site": "Mn3", "mean": 2.4, "tensor": [[2.42, -0.09, 0.02], [-0.1, 2.26, -0.01], [0.02, 0.02, 2.52]]}, {"site": "Mn4", "mean": 2.4, "tensor": [[2.47, -0.05, 0.07], [-0.04, 2.28, 0.12], [0.09, 0.08, 2.44]]}, {"site": "Si1", "mean": 3.18, "tensor": [[3.41, 0.18, 0.01], [0.38, 3.02, 0.07], [-0.09, -0.02, 3.09]]}, {"site": "Si2", "mean": 3.25, "tensor": [[3.35, 0.07, 0.18], [0.23, 3.12, 0.08], [-0.05, 0.18, 3.3]]}, {"site": "Si3", "mean": 3.25, "tensor": [[3.18, -0.01, -0.14], [-0.06, 3.44, -0.09], [-0.05, 0.01, 3.14]]}, {"site": "Si4", "mean": 3.23, "tensor": [[3.19, 0.06, 0.16], [-0.1, 3.29, -0.16], [0.09, -0.11, 3.22]]}, {"site": "Si5", "mean": 3.19, "tensor": [[3.0, 0.06, -0.22], [-0.03, 3.52, 0.09], [0.01, -0.04, 3.06]]}, {"site": "O1", "mean": -1.86, "tensor": [[-2.21, 0.4, 0.22], [0.36, -1.81, -0.5], [0.33, -0.57, -1.55]]}, {"site": "O2", "mean": -1.86, "tensor": [[-2.16, 0.15, -0.65], [0.09, -1.26, 0.38], [-0.63, 0.49, -2.16]]}, {"site": "O3", "mean": -1.84, "tensor": [[-2.48, 0.07, -0.25], [0.11, -1.51, -0.15], [-0.22, -0.22, -1.52]]}, {"site": "O4", "mean": -1.91, "tensor": [[-1.21, -0.12, -0.1], [-0.14, -1.53, -0.16], [-0.15, -0.2, -2.98]]}, {"site": "O5", "mean": -1.82, "tensor": [[-2.04, -0.3, 0.07], [-0.41, -1.93, 0.24], [0.07, 0.21, -1.48]]}, {"site": "O6", "mean": -1.9, "tensor": [[-1.86, 0.54, 0.34], [0.51, -2.19, -0.47], [0.43, -0.58, -1.63]]}, {"site": "O7", "mean": -1.87, "tensor": [[-1.58, 0.05, -0.02], [0.06, -1.4, -0.33], [-0.09, -0.25, -2.63]]}, {"site": "O8", "mean": -1.88, "tensor": [[-2.53, 0.07, -0.03], [0.13, -1.55, -0.01], [-0.01, 0.04, -1.57]]}, {"site": "O9", "mean": -1.85, "tensor": [[-1.3, 0.08, -0.17], [0.05, -2.13, 0.41], [-0.18, 0.46, -2.12]]}, {"site": "O10", "mean": -1.82, "tensor": [[-1.26, 0.09, 0.05], [0.17, -2.44, 0.01], [0.05, -0.02, -1.76]]}, {"site": "O11", "mean": -1.89, "tensor": [[-1.97, -0.31, 0.05], [-0.38, -1.99, 0.12], [0.13, 0.14, -1.72]]}, {"site": "O12", "mean": -1.83, "tensor": [[-1.2, 0.1, -0.03], [0.08, -2.43, 0.23], [-0.09, 0.25, -1.88]]}, {"site": "O13", "mean": -1.89, "tensor": [[-2.1, -0.31, 0.04], [-0.24, -1.94, 0.03], [-0.01, -0.01, -1.62]]}, {"site": "O14", "mean": -1.9, "tensor": [[-2.06, -0.24, 0.24], [-0.21, -1.92, 0.05], [0.24, 0.09, -1.72]]}, {"site": "O15", "mean": -1.89, "tensor": [[-1.97, -0.42, 0.12], [-0.38, -1.96, 0.05], [0.06, 0.02, -1.73]]}], "infrared_active_frequencies_cm-1": [85, 89, 111, 120, 136, 138, 142, 148, 157, 164, 170, 176, 181, 189, 195, 202, 212, 220, 224, 226, 237, 252, 256, 263, 271, 279, 282, 295, 297, 305, 320, 330, 347, 349, 354, 366, 371, 383, 408, 411, 428, 437, 445, 451, 475, 477, 482, 491, 508, 527, 552, 567, 637, 656, 687, 702, 719, 871, 886, 900, 916, 938, 942, 972, 986, 995, 1010, 1015, 1032, 1046, 1056, 1100], "permittivity_that_each_adds": [0.06, 0.18, 0.06, 0.22, 0.05, 0.47, 0.11, 0.02, 0.07, 0.11, 0.06, 0.14, 0.04, 0.07, 0.08, 0.35, 0.03, 0.07, 0.24, 0.35, 0.06, 0.23, 0.19, 0.08, 0.17, 0.08, 0.02, 0.01, 0.11, 0.01, 0.12, 0.01, 0.02, 0.0, 0.0, 0.04, 0.01, 0.06, 0.05, 0.02, 0.0, 0.33, 0.23, 0.02, 0.01, 0.09, 0.02, 0.03, 0.02, 0.01, 0.03, 0.03, 0.01, 0.04, 0.0, 0.0, 0.01, 0.04, 0.08, 0.04, 0.08, 0.13, 0.04, 0.01, 0.0, 0.04, 0.06, 0.01, 0.02, 0.03, 0.06, 0.01], "other_optical_frequencies_cm-1": [74, 93, 97, 109, 113, 121, 129, 136, 138, 146, 151, 156, 163, 166, 174, 174, 184, 192, 209, 215, 217, 225, 235, 244, 245, 257, 257, 260, 273, 275, 281, 292, 311, 318, 325, 334, 343, 357, 363, 380, 385, 405, 411, 431, 443, 451, 462, 470, 488, 499, 505, 506, 537, 547, 564, 654, 659, 676, 713, 734, 876, 886, 913, 917, 935, 974, 982, 990, 996, 1000, 1010, 1024, 1041, 1050, 1085], "highest_polar_longitudinal_frequency_cm-1": 1128}, "measured": ["Measured: refractive index 1.739 (rhodonite, at 589 nm, greatest principal value).", "Measured: refractive index 1.731 (rhodonite, at 589 nm, middle principal value).", "Measured: size of the birefringence 0.013 (rhodonite, single crystal)."], "structure": {"cell": {"a": 6.721, "b": 7.724, "c": 11.846, "alpha": 105.5, "beta": 92.39, "gamma": 93.79}, "sites": [["Ca", "2i", 0.1348, 0.0464, 0.192], ["Mn", "2i", 0.299, 0.3051, 0.4781], ["Mn", "2i", 0.3126, 0.4924, 0.7708], ["Mn", "2i", 0.3752, 0.683, 0.0552], ["Mn", "2i", 0.4671, 0.8828, 0.3517], ["Si", "2i", 0.0026, 0.7794, 0.3748], ["Si", "2i", 0.1377, 0.2705, 0.9704], ["Si", "2i", 0.2087, 0.4616, 0.2389], ["Si", "2i", 0.2533, 0.7466, 0.5896], ["Si", "2i", 0.3446, 0.9268, 0.8459], ["O", "2i", 0.0165, 0.5795, 0.2794], ["O", "2i", 0.0532, 0.7431, 0.5045], ["O", "2i", 0.0816, 0.7422, 0.0879], ["O", "2i", 0.1316, 0.3177, 0.1131], ["O", "2i", 0.1577, 0.9298, 0.352], ["O", "2i", 0.1985, 0.0563, 0.9354], ["O", "2i", 0.1994, 0.8638, 0.7222], ["O", "2i", 0.2354, 0.2017, 0.6313], ["O", "2i", 0.2467, 0.3269, 0.317], ["O", "2i", 0.3071, 0.5525, 0.6003], ["O", "2i", 0.3093, 0.4007, 0.9359], ["O", "2i", 0.3861, 0.7524, 0.8893], ["O", "2i", 0.3949, 0.6005, 0.2314], ["O", "2i", 0.4409, 0.8436, 0.5407], ["O", "2i", 0.4622, 0.9545, 0.1769]], "relaxed_in": "r²SCAN+U (U = 1.7 eV on Mn)", "starting_structure": "a measured one from the Crystallography Open Database"}, "ground_state": {"method": "r²SCAN+U", "program": "dft", "energy_above_hull_meV_per_atom": 0, "magnetic_order": "ferrimagnetic"}, "notes_on_the_results": {"notes": ["Of the 5.63 that the ions add to the mean permittivity, 0.47 comes from the vibration at 138 cm⁻¹ (kinetic energy 41% Mn, 37% O and 18% Si). The lowest vibration that adds 0.1 or more is at 89 cm⁻¹ (65% Mn and 24% O), and adds 0.18. The polar vibrations' mean frequency, weighted by what each adds and taken over inverse squares, is 200 cm⁻¹. That leaves out those under 89 cm⁻¹, which together add only 0.06.", "The lowest optical vibration's kinetic energy is 54% Mn, 28% O and 11% Si, and the highest one's 77% O and 23% Si.", "The structure's symmetry forbids piezoelectricity.", "For comparison, the crystal was relaxed again and calculated wholly in PBEsol, with a U of 3.9 eV on Mn. Its volume there is 0.2% larger. Its gap on the k-mesh is then 3.08 eV. That gives a mean electronic permittivity of 3.24 and a static one of 9.22, with the lowest vibration at 70 cm⁻¹. That relaxation, and any run in PBEsol with phonons or Berry phases, count in this record's times, but not in its values."]}, "run_times": {"this_property": ["r²SCAN+U finite-difference Γ-point phonons with their ground state (50 atoms, 18 k-points, spin-polarised): 94 min on 16 vCPUs (AMD EPYC).", "r²SCAN+U single point with Berry-phase polarisation, 301 runs (50 atoms, 24 k-points, spin-polarised): 27 to 47 s each on 16 vCPUs (AMD EPYC), summing to 3.1 h.", "HSE06 single point (50 atoms, 6 k-points, spin-polarised): 82 s on 16 vCPUs (AMD EPYC).", "HSE06 DFPT permittivity and Born charges with their ground state (50 atoms, 6 k-points, further k-points of its own for the field's response, spin-polarised): 12 min on 32 vCPUs (AMD EPYC).", "PBEsol+U single point, 2 runs (50 atoms, spin-polarised): 23 s (18 k-points) and 68 s (72 k-points) on 16 vCPUs (AMD EPYC).", "PBEsol+U relaxation (50 atoms, 18 k-points, spin-polarised, 6 steps): 45 s on 16 vCPUs (AMD EPYC).", "PBEsol+U single point with band energies, 2 runs (50 atoms, 72 k-points, spin-polarised): 2.0 min (bands at 30 k-points) and 2.5 min (bands at 95 k-points) on 16 vCPUs (AMD EPYC).", "PBEsol+U DFPT Γ-point phonons, permittivity and Born charges with their ground state (50 atoms, 18 k-points, further k-points of its own for the field's response, spin-polarised): 28 min on 16 vCPUs (AMD EPYC).", "Together these used 90 vCPU-hours."]}}